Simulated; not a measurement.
{"formula": "ScHf4Co5", "space_group": "P4/mmm", "property": "orbital make-up of the electronic states", "method": {"name": "r²SCAN, with Löwdin's projections of the states", "program": "our DFT code", "known_error": "In our tests on 61 crystals, our DFT code and VASP agreed within 0.05 eV on a centre and 1 point on a share nine times in ten, but another choice of orbitals often changes a share by 10 to 60% of itself, and typically moves a centre by 0.1 eV, or by 0.3 for an early metal's d and 0.7 for a metal's p."}, "notes": ["Our DFT code projects the states on free atoms' orbitals, made orthogonal by Löwdin's method, and our own script averages over energy, so counts and shares are approximate.", "A shell's centre is the mean energy of the middle 80% of its filled states, over all its element's atoms, and its marks are the means around their 10% and 90% points. Its count includes its share of the bonds, so a formally empty shell has one too.", "Energies are from the Fermi level, and states are counted down to −12 eV, or −17 for Sc 3d and Hf 5d. A shell may have gaps between its marks, so its centre is a mean and needn't be a level. Weight in a distant band can pull a mark far out, and the centre too.", "Densities of states are of both spins, and are converged to about 5%, except beside narrow peaks and in dips. Those at the Fermi level are averaged over about 0.1 eV, so beside a steep edge they take in its tail.", "The rest of the states lies in shells that aren't named, such as most elements' outer s, or in no orbital, as between the atoms. Most metals' empty p shells aren't projected on, so their neighbours' counts and shares take in part of that weight.", "The d shell of Sc is wide enough to take in part of the neighbours' states, so its weight in the filled states and at the Fermi level can be too high.", "These states are calculated without spin–orbit coupling, which would split Hf 5d.", "The remaining notes are on the crystal's structure and ground state.", "r²SCAN puts the magnetic metals Cr, Fe and Co too low in energy beside many of their compounds, so one that has been made can seem unstable, most of all where that element is among its competing phases.", "r²SCAN can give a metal moments that are too large, or that the real one lacks, and can choose the wrong order."], "values": {"filled_shells": {"Sc 3d": {"electrons_per_atom": 1.9, "centre_eV": -1.87, "lower_mark_eV": -3.7, "upper_mark_eV": -0.6}, "Hf 5d": {"electrons_per_atom": 3.2, "centre_eV": -2.6, "lower_mark_eV": -4.5, "upper_mark_eV": -0.8}, "Co 3d": {"electrons_per_atom": 7.8, "centre_eV": -2.34, "lower_mark_eV": -3.7, "upper_mark_eV": -1.2}}, "states_at_the_fermi_level_per_eV_per_atom": 0.36, "mean_states_per_eV_per_atom_in_ranges_from_the_fermi_level": {"−1.5 to 0 eV": 0.87, "−0.3 to 0 eV": 0.38, "0 to 0.3 eV": 0.38, "0 to 1.5 eV": 0.78}, "shares_at_the_fermi_level_percent": {"Hf 5d": 44, "Co 3d": 20, "Sc 3d": 9, "the rest": 27}, "states_at_the_fermi_level_per_eV_per_atom_of_its_element": {"Sc 3d": 0.32, "Hf 5d": 0.4, "Co 3d": 0.15}}, "structure": {"cell": {"a": 3.167, "c": 15.832}, "sites": [["Sc", "1a", 0, 0, 0], ["Hf", "2g", 0, 0, 0.1988], ["Hf", "2g", 0, 0, 0.3997], ["Co", "1d", 0.5, 0.5, 0.5], ["Co", "2h", 0.5, 0.5, 0.105], ["Co", "2h", 0.5, 0.5, 0.3011]], "relaxed_in": "r²SCAN", "starting_structure": "a calculated one from the Alexandria database"}, "ground_state": {"method": "r²SCAN", "program": "our DFT code", "energy_above_hull_meV_per_atom": 3, "magnetic_order": "ferromagnetic"}, "notes_on_the_results": {"notes": ["Within 1.5 eV of the Fermi level the density of states, per eV and atom and averaged over about 0.1 eV, is highest (1.86) at −1.45 eV. Within 1.5 eV of the Fermi level it is lowest (0.36) at the Fermi level."]}, "run_times": {"this_property": ["Our DFT code, r²SCAN single point with density of states (10 atoms, 363 k-points, 2,205-point k-mesh for the density of states, spin-polarised): 47 s on 16 vCPUs (AMD EPYC)."]}}